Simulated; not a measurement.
{"formula": "LiBa4Ga5Se12", "space_group": "P-42_1c", "property": "relaxed structure and ground state", "method": {"name": "rVV10", "program": "VASP 6.6.1", "in_general": "The crystal is relaxed with density functional theory in VASP, a plane-wave PAW code, using rVV10, a nonlocal van der Waals functional, with spin. DFT starts from a learned potential's guess (PET-MAD or PET-OMat) where that lies near the starting structure, and from the starting structure too where the guess goes far. A few collinear magnetic orders are tried wherever a moment survives, and the relaxation keeps the starting symmetry unless such an order lowers it. All this is at 0 K, for perfectly ordered crystals, without zero-point energy, spin–orbit coupling or a Hubbard U. VASP gives the energies, forces and stresses, and our own optimiser moves the atoms and the cell, with the stress corrected for the finite cutoff."}, "values": {"volume_Å3_per_atom": 28.68, "density_g_per_cm3": 4.88, "formation_energy_eV_per_atom": -1.219, "band_gap_eV": 1.5, "least_direct_gap_eV": 1.5, "magnetic_order": "none"}, "structure": {"cell": {"a": 13.828, "c": 6.599}, "sites": [["Li", "2a", 0, 0, 0], ["Ba", "8e", 0.0206, 0.307, 0.0506], ["Ga", "2b", 0, 0, 0.5], ["Ga", "8e", 0.143, 0.756, 0.5507], ["Se", "8e", 0.0126, 0.6411, 0.5496], ["Se", "8e", 0.0967, 0.9039, 0.7395], ["Se", "8e", 0.1944, 0.7954, 0.2025]], "relaxed_in": "rVV10", "starting_structure": "a measured one from the Crystallography Open Database", "before_relaxation": {"space_group": "P-42_1c", "cell": {"a": 13.591, "c": 6.515}, "sites": [["Li", "2a", 0, 0, 0], ["Ba", "8e", 0.0224, 0.2997, 0.0478], ["Ga", "2b", 0, 0, 0.5], ["Ga", "8e", 0.1416, 0.7566, 0.553], ["Se", "8e", 0.0123, 0.6405, 0.5455], ["Se", "8e", 0.0896, 0.9, 0.7392], ["Se", "8e", 0.196, 0.7919, 0.2097]]}}, "measured": ["Measured at 93 K: a = 13.591 Å and c = 6.515 Å (Yin et al., Dalton Transactions, 2012; COD 7018053). The relaxed volume is 4.8% larger. In the measured cell, the relaxed fractional coordinates put every atom within 0.11 Å of its measured place."], "notes_on_the_results": {"notes": ["Relaxed LiBa₄Ga₅Se₁₂: space group P-42_1c, 44 atoms in the primitive cell, 28.68 Å³ per atom, 4.88 g/cm³", "Neighbours: Li has 4 Se at 2.55 Å [LiSe₄ tetrahedron, angles 95 to 117°]. Ba has 8 Se (7 at 3.30 to 3.44 and 1 at 3.92 Å) and 1 Ga at 3.89 Å [1 more Se at 4.27 Å]. Ga1 and Ga2 have 4 Se at 2.40 to 2.48 Å [GaSe₄ tetrahedron, angles 100 to 114°]. Se1 has 1 Ga at 2.40 Å and 4 Ba at 3.30 to 3.41 Å. Se2 has 2 Ga at 2.46 and 2.48 Å, 1 Li at 2.55 Å and 2 Ba at 3.39 and 3.92 Å. Se3 has 2 Ga at 2.47 and 2.48 Å (107° apart) and 2 Ba at 3.42 and 3.44 Å. The shortest Li–Ga distance is 3.30 Å and Ga–Ga 3.92 Å.", "Formation energy: −1.219 eV per atom, from bcc Li (space group Im-3m), bcc Ba (space group Im-3m), α-Ga (space group Cmce) and trigonal Se (space group P3_121).", "Magnetism: no moments survive from a start with parallel spins.", "Band gap (rVV10): 1.50 eV, direct, at Γ."]}, "run_times": {"this_calculation": ["The learned potential PET-MAD, first guess at the structure, which DFT may not use (44 atoms): 14 s on 4 vCPUs (Intel Xeon).", "VASP, rVV10 single point, 2 runs (44 atoms): 4.2 min (4 k-points, spin-polarised, light settings) and 7.0 min (24 k-points) on 32 vCPUs (AMD EPYC).", "The learned potential PET-OMat, finite-difference Hessian to precondition DFT's relaxation (44 atoms): 11 s on 4 vCPUs (AMD EPYC).", "VASP, rVV10 relaxation (44 atoms, 4 k-points, 3 steps): 7.7 min on 32 vCPUs (AMD EPYC).", "VASP, rVV10 single point with band energies (44 atoms, 8 k-points, bands at 51 k-points): 17 min on 32 vCPUs (AMD EPYC).", "Together these used 19 vCPU-hours."]}}